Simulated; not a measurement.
{"step": "Al(CH3)3Br* + ZrBr3* → Al(CH3)2Br* + Zr(CH3)Br3*", "face": "D0₂₃-ZrAl₃(110)", "about": "Part of a network of reactions for the thermal atomic layer deposition of ZrAl3 on itself. The slab was cut from the crystal at rev-vdW-DF2's lattice (a = 4.007, c = 17.296 Å), and is 8.6 Å thick, with its lowest 57% of atoms held and Al outermost. In rev-vdW-DF2 it had the lowest surface energy of 26 endings of 5 low-index faces that aren't polar, each in its smallest cell, at chemical potentials midway between those of the film's equilibria with its two neighbouring solids. In rev-vdW-DF2's tests of this slab with Cl, CO and an adatom, a finer k-mesh than the energies' moved an energy of adsorption by up to 0.03 eV (1.9%), a wider cell (where the site was the same) by 0.01 eV (0.7%), and more held layers by 0.05 eV (3.6%), where the percentages are of those energies' mean size. The film is taken to be this form of the crystal, though it may grow in another, or be amorphous.", "method": "Plane-wave PAW DFT in our DFT code. rev-vdW-DF2 made the structures and vibrations, from starts that learned potentials proposed, and r²SCAN+rVV10, optB88-vdW and RPBE are single points on those structures. optB88-vdW is close kin to rev-vdW-DF2, so their agreement shows little, and RPBE has no dispersion, so it binds large fragments too weakly. A star marks what is adsorbed. Each fragment is alone in its cell on a clean face, where a film that grows is crowded and rough. Energies are electronic, with no zero-point energy unless they say so. The slab is Al66Zr18, with its lowest 48 atoms held, in a cell of 1.47 nm² by 27.5 Å, with a dipole correction. Its k-mesh is 2×2 shifted for structures and 3×3 shifted for energies, which are extrapolated from a Gaussian smearing of 0.2 eV. Each energy had a search for lower electronic states. rev-vdW-DF2's also tested for a magnet, and the other methods have spin only where it found one. Wavenumbers are with the slab held still, so by the reduced mass the stretch of a bond to one of its atoms is too low, by up to about half where that atom is much the lighter. Reactants and products are each at their lowest found, and apart, from runs that aren't among those timed here. Atoms count as bonded within 1.22 times the sum of their covalent radii plus 0.1 Å, and hollows of different stacking aren't told apart.", "search": "The learned potential PET-MAD began 18 scans and 40 guesses with the bonds half made, and refined the lowest, which it also tried at 24 other places. Another learned potential climbed from 32 copies of the lowest tops. DFT tried 2 of the lowest paths, and a lower one may exist. Moves between sites and conformers are taken to be faster than the step. One calculator jumped between all these structures, which is the likely cause of any warning on its trajectory's energy.", "known_errors": ["Against 15 barriers of small molecules on Ru, Rh, Ir and NiAl, derived from measurements (three are those of functionals that match molecular beams, one of them RPBE), the mean absolute error was 0.41 eV (46% of the mean size) in rev-vdW-DF2, 0.50 (55%) in r²SCAN+rVV10, 0.35 (39%) in optB88-vdW and 0.16 (18%) in RPBE. On average rev-vdW-DF2 put the 7 from the gas 0.56 eV (77%) too low, the 5 splittings on the surface 0.29 eV (31%) too low and the 3 recombinations 0.28 eV (22%) too high. In rev-vdW-DF2, 29 differences between them of over 0.2 eV (0.87 on average) were 58% off, and 86% had the right sign. So rev-vdW-DF2 missed our pass mark (0.2 eV and 25%, with differences under 50% off and 85% right in sign). RPBE met it. Trends between faces are barely tested. No measured case had a halogen, a precursor or a large ligand, or was on Mo or a silicide.", "In all 26 whole reactions that were checked against tabulated enthalpies (of metal halides, carbonyls and RuO₄), all four methods put the way from the gaseous precursor to the film too far uphill, by a mean 1.6 to 1.9 eV a molecule (47% to 57% of the mean size). Their spread doesn't show this error, and how it's shared among the steps is unknown.", "A random 162 steps were searched again on PET-MAD alone, about three times as hard and from another seed. In rev-vdW-DF2 its top was over 0.1 eV lower (about 14% of a typical barrier) in 24, and that much higher in 11. Only 10 of the lower ones were converged saddles that lead to the products, and those were at most 0.5 eV lower.", "As a test of the program alone, VASP made r²SCAN+rVV10 single points on the same structures for 1099 steps of smaller fragments without spin. Its barriers differed from our DFT code's by a mean 0.004 eV (0.6% of their mean size), and by at most 0.03."], "outcome": "The top is a saddle that was converged on DFT's forces, with a negative curvature along its mode. DFT relaxations from its two sides gave the structures before and after it. Those could stop at 0.05 eV/Å, so either may be a shelf and no true minimum. It's the highest point of a path of several stages, not all of which DFT followed.", "top_above_the_reactants_eV": {"rev-vdW-DF2": 0.2, "r²SCAN+rVV10": 0.12, "optB88-vdW": 0.19, "RPBE": 0.45, "range": "0.33 eV, 138% of their mean size (0.08 eV without RPBE)"}, "reaction_energy_eV": {"rev-vdW-DF2": -1.1, "r²SCAN+rVV10": -1.34, "optB88-vdW": -0.95, "RPBE": -0.63, "range": "0.71 eV, 71% of their mean size (0.39 eV without RPBE)", "signs": "agree"}, "rates": {"about": "By transition-state theory, at kT/h over the highest in free energy of the top and the two sides, with no tunnelling, diffusion or count of equivalent paths. Where two fragments meet, a constant is per site, and is to be multiplied by both coverages. The adsorbate's atoms vibrate harmonically on a rigid slab, with imaginary modes and those under 50 cm⁻¹ raised to that, which understates the entropy of what is loosely bound.", "°C": [200, 300, 400], "forward": {"rev-vdW-DF2_zero_point_change_to_the_top_eV": 0.02, "rev-vdW-DF2_prefactor_over_the_top_at_300_°C_per_s": "1.8e+11", "log10_rate_constant_per_s": {"rev-vdW-DF2": [9.0, 9.3, 9.6], "r²SCAN+rVV10": [9.8, 10.1, 10.2], "optB88-vdW": [9.1, 9.5, 9.7], "RPBE": [6.3, 7.1, 7.7], "range": [3.5, 3.0, 2.5], "range_without_RPBE": [0.8, 0.8, 0.6]}}, "backward": {"rev-vdW-DF2_zero_point_change_to_the_top_eV": 0.01, "rev-vdW-DF2_prefactor_over_the_top_at_300_°C_per_s": "7.8e+13", "log10_rate_constant_per_s": {"rev-vdW-DF2": [0.0, 2.4, 4.2], "r²SCAN+rVV10": [-1.7, 1.1, 3.0], "optB88-vdW": [1.7, 3.8, 5.3], "RPBE": [2.3, 4.4, 5.8], "range": [4.0, 3.3, 2.8], "range_without_RPBE": [3.4, 2.7, 2.3]}}}, "in_rev-vdW-DF2": {"apart": {"Al(CH3)3Br*": "Br to 2 Al", "ZrBr3*": "Zr to 4 Al and 1 Zr; Br to 1 Al (×3)", "Al(CH3)2Br*": "Al to 3 Al and 1 Zr; Br to 1 Al; C to 1 Al", "Zr(CH3)Br3*": "Zr to 4 Al and 1 Zr; Br to 1 Al (×3); C to 1 Al"}, "along_the_path": {"before": {"eV_against_the_top_on_the_structures_mesh": -0.06, "parting_Al1–C7_Å": 2.43, "forming_C7–Zr15_Å": 2.83, "bonded": "Br to 1 Al (×3); C to 1 Al; Zr to 5 Al"}, "top": {"eV_against_the_top_on_the_structures_mesh": 0.0, "parting_Al1–C7_Å": 3.32, "forming_C7–Zr15_Å": 2.58, "bonded": "Br to 1 Al (×4); C to 1 Al; Zr to 5 Al"}, "after": {"eV_against_the_top_on_the_structures_mesh": -0.25, "parting_Al1–C7_Å": 3.99, "forming_C7–Zr15_Å": 2.42, "bonded": "Br to 1 Al (×4); C to 1 Al; Zr to 5 Al"}}, "at_the_top": {"bonds_to_the_slab_Å": {"Br2–Al(s)": [2.88], "C7–Al(s)": [2.17], "Zr15–Al(s)": [2.85, 2.96, 2.96, 3.01, 3.18], "Br16–Al(s)": [2.65], "Br17–Al(s)": [2.54], "Br18–Al(s)": [3.02]}, "own_bonds_Å": {"Al1–Br2": 2.36, "Al1–C3": 1.95, "Al1–C11": 1.95, "C7–Zr15": 2.58, "Zr15–Br16": 2.72, "Zr15–Br17": 2.75, "Zr15–Br18": 2.6}, "bader_charge_e": -1.29, "bader_charges_e": {"Al1": 2.21, "Br2": -0.81, "C3": -0.74, "C7": -0.69, "C11": -0.76, "Zr15": 1.5, "Br16": -0.7, "Br17": -0.72, "Br18": -0.61}, "work_function_eV": {"clean": 4.21, "with_it": 4.03}, "largest_move_of_a_slab_atom_Å": 0.26, "wavenumbers_cm-1": "49i 23 24 38 41 43 47 50 62 67 70 81 89 99 102 116 127 134 140 155 165 171 200 210 226 250 298 366 559 585 595 627 673 681 709 716 1162 1177 1188 1352 1376 1388 1389 1398 1401 2837 2907 2922 2933 2987 3003 3006 3015 3026", "structure_Å": "Al1 0.00 0.00 3.89; Br2 2.10 0.02 2.81; C3 -0.18 1.34 5.29; H4 -1.24 1.50 5.55; H5 0.27 2.30 5.01; H6 0.34 1.00 6.21; C7 -1.22 2.48 2.04; H8 -0.50 3.28 2.27; H9 -0.68 1.51 1.96; H10 -1.85 2.37 2.94; C11 -1.04 -1.60 3.49; H12 -0.41 -2.49 3.62; H13 -1.39 -1.59 2.45; H14 -1.92 -1.69 4.14; Zr15 -3.68 3.01 1.48; Br16 -3.83 0.44 2.35; Br17 -6.17 3.22 2.65; Br18 -3.06 5.20 2.75; Al(s) 1.78 -0.57 0.02; Al(s) -1.26 2.46 -0.12; Al(s) -3.78 2.96 -1.37; Al(s) -6.33 3.47 0.12; Al(s) -4.31 5.51 0.02; Al(s) -3.24 0.37 -0.24"}}, "run_times": ["a search for a fragment's poses with the learned potential PET-MAD (98 atoms): 978 s on 16 vCPUs (Intel Xeon).", "a search for a step's saddles with the learned potential PET-MAD (102 atoms): 2,152 s on 16 vCPUs (Intel Xeon).", "rev-vdW-DF2 search for a saddle and its ends in our DFT code, with the learned potential PET-MAD choosing the steps (102 atoms): 577 s on 16 vCPUs (AMD EPYC).", "rev-vdW-DF2 relaxation of a slab in our DFT code (84 atoms): 34 s on 16 vCPUs (Intel Xeon).", "rev-vdW-DF2 single point on a slab in our DFT code, with a search for lower electronic states, 3 runs (84 to 102 atoms): 20 to 924 s each on 16 vCPUs (AMD EPYC, Intel Xeon).", "r²SCAN+rVV10 single point on a slab in our DFT code, with a search for lower electronic states, 2 runs (84 to 102 atoms): 112 to 180 s each on 16 vCPUs (AMD EPYC, Intel Xeon).", "optB88-vdW single point on a slab in our DFT code, with a search for lower electronic states, 2 runs (84 to 102 atoms): 48 to 71 s each on 16 vCPUs (AMD EPYC).", "RPBE single point on a slab in our DFT code, with a search for lower electronic states, 2 runs (84 to 102 atoms): 30 to 82 s each on 16 vCPUs (AMD EPYC, Intel Xeon).", "searches for saddles and their ends with a learned potential, and not DFT (102 atoms): 43 s on one shared H100.", "rev-vdW-DF2 force constants of an adsorbate by finite differences in our DFT code, 3 runs (102 atoms): 540 to 942 s each on 16 vCPUs (AMD EPYC, Intel Xeon)."]}